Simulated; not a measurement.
{"material": "A free film of α (corundum, R-3c) Al2O3 with (01-12) faces, 8 layers of cations thick, at its crystal's own lattice, with 1 × (O added as a peroxide) on each face of the cell", "series": ["A free film of α (corundum, R-3c) Al2O3 with (01-12) faces, 8 layers of cations thick, at its crystal's own lattice, with both faces ended alike. What changes is the ending."], "method": "Plane-wave PAW DFT in VASP 6.6.1, with static nuclei and a 600 eV cutoff, on a neutral periodic film of Al16O26 with 14 Å of vacuum and a dipole correction. It was cut from the crystal's r²SCAN+rVV10 structure (indexed on a cell of 4.750, 4.750 and 12.963 Å at 90.0°, 90.0° and 120.0°), with a face of 4.750 × 5.118 Å at 90.0°. Energies are on a 3×3 k-mesh. Levels are on a 4×4 one with Γ, which can miss a band's edge, and so are HSE06's energies, as differences from r²SCAN+rVV10's. One-shot HSE06 is HSE06's energy and levels on r²SCAN+rVV10's orbitals, without self-consistency. There is no vibrational energy, substrate or electrode. The learned potential PET-MAD, with an electrostatic term of ours, relaxed 492 arrangements of a face on 2 cuts of the crystal, with the inside held, and then 48 whole films. With its steps, r²SCAN+rVV10 relaxed 6 structures, and this is the lowest that keeps the phase. The others ended +0.13, +0.52, +0.58, +0.64 and +0.64 eV from it. No larger cell was searched, and no other phase unless the film fell into it. Every atom was free, with no symmetry. The other functionals' values are single points on that structure and on its crystal's. By our own marks, a film keeps its phase if at most a twentieth of its middle layers' bonds break, as few are new, and as vectors they lie within 0.35 Å of the crystal's on average. A bond that moves by over 1.2 Å counts as broken.", "known_errors": ["We have no measured energy for this sort of ending.", "The crystals' ionisation energies in HSE06, one-shot or self-consistent, against 9 from photoemission on oxides and GaN: 7% off on average (our mark is 10%), and 3 are too large in size; the changes between them are 71% off (mark 50%), and 24 of 27 go the right way. This missed our marks.", "A search with twice the effort, from another seed, found a lower form, by over 0.02 J/m², in 3 of 34 films with an ending or moved ions that keep their phase. The largest gain was 0.09 J/m², or 8% of their mean surface energy.", "The records give the forms so found, but a film with no such start may have missed as much.", "In PBEsol, Quantum ESPRESSO's energies for each area differ from VASP's by 1.1% on average, in 82 of our bare films.", "On average over the 27 of our bare Al2O3 films that had both, one-shot HSE06 differs from self-consistent HSE06 by 0.2% in the energy for each area, +0.06 eV (+0.8%) in the ionisation energy and -0.01 eV (-0.2%) in the gap."], "thickness_at_the_crystal's_density_nm": 1.39, "r²SCAN+rVV10_phase": "Of the 72 bonds that its middle has as cut, it has broken 0, and it has made 0 new. As vectors they lie 0.04 Å from the crystal's. The coordination there is 5.8. So it keeps its phase.", "energies": {"about": "The film's energy over that of its crystal and the gases, for the area of its two faces, so it's their mean. The cell takes up 1 O2, as free molecules at 0 K.", "surface_energy_J_per_m2": {"r²SCAN+rVV10": 2.72, "r²SCAN": 2.52, "PBEsol": 2.406, "LDA": 2.488, "one-shot HSE06": 2.393, "spread_as_percent_of_the_main_value": 12}, "the_compound's_usual_phase": "α (corundum, R-3c)", "the_film's_energy_over_that_phase's_crystal_and_the_gases_meV_per_cation": {"r²SCAN+rVV10": 515.9, "r²SCAN": 477.9, "PBEsol": 456.3, "LDA": 471.7, "one-shot HSE06": 453.7}, "coverage": "4.11 × (O added as a peroxide) per nm²", "energy_of_the_change_from_the_bare_film_eV": {"for": "each (O added as a peroxide)", "r²SCAN+rVV10": 0.808, "r²SCAN": 0.859, "PBEsol": 0.868, "LDA": 0.688, "one-shot HSE06": 0.897, "methods_agree_on_the_sign": "yes"}}, "r²SCAN+rVV10_stress": {"about": "The film's stress beyond its crystal's, as the mean of its two faces. It's positive where a face would shrink, and x is along the cell's first axis.", "surface_stress_N_per_m": {"xx": -0.64, "yy": -1.48, "xy": 0.0}}, "levels_eV": {"the_top's_vacuum_over_the_bottom's": {"r²SCAN+rVV10": 0.0, "r²SCAN": 0.0, "PBEsol": 0.0, "LDA": 0.0}, "about_the_edges": "Against the vacuum beside each face. The film's own edges are its last filled and first empty levels, wherever in the film they lie. The crystal's edges are those of the bulk, placed by the mean potential at the middle layers' cations, so they leave out surface states and confinement.", "the_film's_own_edges": {"r²SCAN+rVV10": {"top": {"ionisation_energy": 7.89, "electron_affinity": 3.83}, "bottom": {"ionisation_energy": 7.89, "electron_affinity": 3.84}, "gap": 4.06}, "one-shot HSE06": {"top": {"ionisation_energy": 8.81, "electron_affinity": 3.15}, "bottom": {"ionisation_energy": 8.81, "electron_affinity": 3.15}, "gap": 5.66}}, "the_crystal's_edges": {"r²SCAN+rVV10": {"top": {"ionisation_energy": 9.43, "electron_affinity": 2.24}, "bottom": {"ionisation_energy": 9.43, "electron_affinity": 2.24}, "gap": 7.19}, "one-shot HSE06": {"top": {"ionisation_energy": 10.24, "electron_affinity": 2.1}, "bottom": {"ionisation_energy": 10.24, "electron_affinity": 2.11}, "gap": 8.14}}, "change_in_the_crystal's_ionisation_energy_from_the_bare_film_as_the_faces'_mean": {"r²SCAN+rVV10": 2.14, "one-shot HSE06": 2.14, "methods_agree_on_the_sign": "yes"}, "a_triplet's_energy_over_this_state_in_r²SCAN+rVV10": "about 3.7. "}, "r²SCAN+rVV10_structure": {"about": "Coordinations are Hoppe's effective ones, with their weighted bond lengths. An anion's charge is Bader's, with its hydrogens'. A face's anions are those down to 1.2 Å under its outer layer of cations.", "space_group_within_0.05_A": "P2", "its_cut_leaves_two_like_faces": true, "the_crystal": {"coordination": 5.8, "bond_A": 1.899, "bader_charge_e": 2.52, "anions": ["6 O on 4 cations at 1.91 Å, -1.68 e"]}, "layers_of_cations_from_the_top": {"coordination": [3.8, 5.8, 5.8, 5.8, 5.8, 5.8, 5.8, 3.8], "bond_A": [1.759, 1.893, 1.901, 1.899, 1.899, 1.901, 1.893, 1.759], "bader_charge_e": [2.48, 2.52, 2.52, 2.52, 2.52, 2.52, 2.52, 2.48]}, "spacings_between_them_A": [2.103, 1.406, 2.062, 1.414, 2.062, 1.406, 2.104], "their_changes_from_the_crystal's_percent": [2.2, -0.7, 0.2, -0.1, 0.2, -0.7, 2.2], "each_face's_anions_and_any_foreign_ones_inside": {"top": ["1 O on 2 cations at 1.69 Å, -1.61 e", "1 O on 3 cations at 1.75 Å, -1.66 e", "1 O of a peroxide on 1 cation at 1.77 Å, -0.75 e", "1 O of a peroxide on 2 cations at 1.88 Å, -0.95 e"], "bottom": ["1 O on 2 cations at 1.69 Å, -1.61 e", "1 O on 3 cations at 1.75 Å, -1.66 e", "1 O of a peroxide on 1 cation at 1.77 Å, -0.75 e", "1 O of a peroxide on 2 cations at 1.88 Å, -0.95 e"]}, "cell_A": [[4.75, 0.0, 0.0], [0.0, 5.118, 0.0], [0.0, 0.0, 28.3]], "fractional_positions": {"O": "0.3122 0.8629 0.7528; 0.8318 0.2907 0.7455; 0.5797 0.3157 0.7147; 0.8323 0.7874 0.7035; 0.1561 0.1055 0.6622; 0.3346 0.6104 0.6600; 0.7958 0.4761 0.6232; 0.6848 0.9839 0.6220; 0.3355 0.3485 0.5852; 0.1426 0.8482 0.5850; 0.6435 0.6808 0.5378; 0.8375 0.1819 0.5375; 0.2970 0.0495 0.5000; 0.1842 0.5495 0.5000; 0.8376 0.9171 0.4625; 0.6435 0.4182 0.4623; 0.1427 0.2508 0.4150; 0.3356 0.7506 0.4148; 0.6850 0.1152 0.3780; 0.7959 0.6229 0.3768; 0.3348 0.4887 0.3400; 0.1562 0.9935 0.3378; 0.8324 0.3117 0.2965; 0.5798 0.7835 0.2853; 0.8318 0.8084 0.2545; 0.3122 0.2362 0.2472", "Al": "0.0526 0.0354 0.7254; 0.5068 0.6639 0.7183; 0.4920 0.2645 0.6485; 0.9895 0.7599 0.6466; 0.9910 0.1968 0.5980; 0.4893 0.6985 0.5977; 0.4899 0.3316 0.5252; 0.9896 0.8318 0.5248; 0.9896 0.2672 0.4752; 0.4899 0.7675 0.4748; 0.4895 0.4005 0.4023; 0.9912 0.9022 0.4020; 0.9897 0.3391 0.3534; 0.4921 0.8345 0.3515; 0.5068 0.4352 0.2817; 0.0527 0.0638 0.2746"}}, "notes_on_the_results": {"doubts": ["It lies on another cut of the crystal than the one that breaks the fewest bonds, on which it ended higher or left its phase. Like films may lie on either cut, and a difference between them can be mainly due to that.", "The bare film that its change counts from lies on another cut of the crystal, so that change includes rearranging the film from one cut to the other."]}, "run_times": ["a crystal's r²SCAN+rVV10 relaxation in VASP, with steps from PET-MAD (10 atoms): 409 s on 8 vCPUs (AMD EPYC).", "a search of the faces with the learned potential PET-MAD, 7 runs (40 to 42 atoms): 87 to 265 s each on 16 vCPUs (AMD EPYC, Intel Xeon).", "a film's r²SCAN+rVV10 relaxation in VASP, with steps from PET-MAD, 7 runs (40 to 42 atoms): 264 to 423 s each on 16 vCPUs (AMD EPYC).", "relaxations with the learned potential PET-MAD, 4 runs (40 to 42 atoms): 14 to 25 s each on 8 vCPUs (AMD EPYC, Intel Xeon).", "a film's single points in VASP, in r²SCAN+rVV10, r²SCAN, PBEsol and the LDA, with Bader's charges by critic2, 2 runs (40 to 42 atoms): 350 to 396 s each on 16 vCPUs (AMD EPYC, Intel Xeon).", "a film's r²SCAN+rVV10 single point in VASP, as a triplet (42 atoms): 1,044 s on 16 vCPUs (AMD EPYC).", "a film's one-shot HSE06 single point in VASP, after one in r²SCAN+rVV10, 2 runs (40 to 42 atoms): 415 to 819 s each on 16 vCPUs (AMD EPYC, Intel Xeon).", "a crystal's single points in VASP, in r²SCAN+rVV10, r²SCAN, PBEsol and the LDA, with Bader's charges by critic2, 2 runs (10 atoms): 185 to 245 s each on 8 vCPUs (AMD EPYC, Intel Xeon).", "a crystal's one-shot HSE06 single point in VASP, after one in r²SCAN+rVV10 (10 atoms): 186 s on 16 vCPUs (AMD EPYC).", "a crystal's one-shot HSE06 single point in VASP, after one in r²SCAN+rVV10 (10 atoms): 212 s on 8 vCPUs (AMD EPYC).", "a molecule's r²SCAN+rVV10 relaxation in VASP, with steps from PET-MAD, and its single points in the other functionals (2 atoms): 832 s on 16 vCPUs (AMD EPYC)."]}